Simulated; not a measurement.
{"formula": "BaCa2Zr2O7", "space_group": "Imm2", "property": "orbital make-up of the electronic states", "method": {"name": "r²SCAN, with Löwdin's projections of the states", "program": "our DFT code", "known_error": "In our tests on 61 crystals, our DFT code and VASP agreed within 0.05 eV on a centre and 1 point on a share nine times in ten, but another choice of orbitals often changes a share by 10 to 60% of itself, and typically moves a centre by 0.1 eV, or by 0.3 for an early metal's d and 0.7 for a metal's p."}, "notes": ["Our DFT code projects the states on free atoms' orbitals, made orthogonal by Löwdin's method, and our own script averages over energy, so counts and shares are approximate.", "A shell's centre is the mean energy of the middle 80% of its filled states, over all its element's atoms, and its marks are the means around their 10% and 90% points. Its count includes its share of the bonds, so a formally empty shell has one too.", "What a shell has below the lowest energy that is counted, as in the 2s bands of N, O and F, is left out, so its count can be short.", "Energies are from the valence-band top, and states are counted down to −12 eV, or −17 for Ba 5p. A shell may have gaps between its marks, so its centre is a mean and needn't be a level. Weight in a distant band can pull a mark far out, and the centre too.", "The shares of the highest filled and the lowest empty state are means over any states that are degenerate with them. Those within 0.3 eV can differ, since a flatter band nearby can outweigh that state.", "The rest of the states lies in shells that aren't named, such as most elements' outer s, or in no orbital, as between the atoms. Most metals' empty p shells aren't projected on, so their neighbours' counts and shares take in part of that weight.", "The empty d shells of Ba and Ca are projected on for the shares, and not for the counts.", "The d shells of Ba and Ca are wide enough to take in part of the neighbours' states, so their weight in the filled states can be too high.", "These states are calculated without spin–orbit coupling, which would split Ba 5p.", "The remaining notes are on the crystal's structure and ground state.", "The gap in r²SCAN is typically 20 to 30% too narrow, by our tests."], "values": {"filled_shells": {"Ba 5p": {"electrons_per_atom": 5.9, "centre_eV": -11.05, "lower_mark_eV": -11.2, "upper_mark_eV": -10.7}, "Zr 4d": {"electrons_per_atom": 1.8, "centre_eV": -2.89, "lower_mark_eV": -3.9, "upper_mark_eV": -1.6}, "O 2p": {"electrons_per_atom": 5.1, "centre_eV": -2.05, "lower_mark_eV": -3.5, "upper_mark_eV": -0.8}}, "shares_within_0.3_eV_of_the_valence_band_top_percent": {"O 2p": 97, "Ba 5d": 1, "Ca 3d": 1, "the rest": 1}, "shares_within_0.3_eV_of_the_conduction_band_bottom_percent": {"Zr 4d": 68, "Ca 3d": 21, "Ba 5d": 5, "O 2p": 4, "the rest": 1}, "shares_of_the_highest_filled_state_percent": {"O 2p": 99, "the rest": 1}, "shares_of_the_lowest_empty_state_percent": {"Zr 4d": 69, "Ca 3d": 21, "Ba 5d": 7, "O 2p": 3, "the rest": 1}}, "structure": {"cell": {"a": 4.332, "b": 18.405, "c": 4.399}, "sites": [["Ba", "2a", 0, 0, 0], ["Ca", "4d", 0, 0.252, 0.4727], ["Zr", "4d", 0, 0.3898, 0.9941], ["O", "2b", 0, 0.5, 0.9494], ["O", "4d", 0, 0.1137, 0.472], ["O", "4d", 0, 0.2766, 0.9712], ["O", "4d", 0, 0.3867, 0.4623]], "relaxed_in": "r²SCAN", "starting_structure": "a calculated one from the Alexandria database"}, "ground_state": {"method": "r²SCAN", "program": "our DFT code", "energy_above_hull_meV_per_atom": 105, "magnetic_order": "none"}, "notes_on_the_results": {"notes": ["The highest energy at which Ba 5p holds most of the states is −10.87 eV, and the next band begins 6.75 eV above that."]}, "run_times": {"this_property": ["Our DFT code, r²SCAN single point with density of states, 2 runs (12 atoms, 6×6×6 k-mesh, 13×13×13 k-mesh for the density of states): 21 to 41 s each on 16 vCPUs (AMD EPYC).", "Of these, the runs added for the analysis of the shells (methods run: r²SCAN) used 5.6 vCPU-minutes.", "Of these, the runs added for the analysis of the band edges (methods run: r²SCAN) used 11 vCPU-minutes.", "A calculation may also rest on runs that weren't added for it."]}}